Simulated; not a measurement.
{"fragment": "CH3C(CH3)CHC(CH3)CH3", "formula": "C7H13", "face": "Ru(0001)", "about": "Part of a network of reactions for the thermal atomic layer deposition of Ru on itself. The slab was cut from the crystal at rev-vdW-DF2's lattice (a = 2.711, c = 4.276 Å), and is 6.4 Å thick, with its lowest 50% of atoms held. In rev-vdW-DF2's tests of this slab with Cl, CO and an adatom, a finer k-mesh than the energies' moved an energy of adsorption by up to 0.01 eV (0.5%), a wider cell (where the site was the same) by 0.01 eV (0.6%), and more held layers by 0.07 eV (3.3%), where the percentages are of those energies' mean size.", "method": "Plane-wave PAW DFT. rev-vdW-DF2 made the structures and vibrations, from starts that learned potentials proposed, and r²SCAN+rVV10, optB88-vdW and RPBE are single points on those structures. optB88-vdW is close kin to rev-vdW-DF2, so their agreement shows little, and RPBE has no dispersion, so it binds large fragments too weakly. A star marks what is adsorbed. Each fragment is alone in its cell on a clean face, where a film that grows is crowded and rough. Energies are electronic, with no zero-point energy unless they say so. The slab is Ru64, with its lowest 32 atoms held, in a cell of 1.02 nm² by 22.5 Å, with a dipole correction. Its k-mesh is 2×2 shifted for structures and 3×3 shifted for energies, which are extrapolated from a Gaussian smearing of 0.2 eV. Each energy had a search for lower electronic states. rev-vdW-DF2's also tested for a magnet, and the other methods have spin only where it found one. Free molecules and solids were relaxed in rev-vdW-DF2 too, in cells and meshes of their own, and each method has one cutoff for them and the slab. Atoms count as bonded within 1.22 times the sum of their covalent radii plus 0.1 Å, and hollows of different stacking aren't told apart. Wavenumbers are with the slab held still, so by the reduced mass the stretch of a bond to one of its atoms is too low, by up to about half where that atom is much the lighter.", "search": "The learned potential PET-MAD relaxed 64 starts, which were made by docking it at random sites. It then tried 32 changes to the lowest. Another learned potential relaxed 96 more starts. DFT relaxed 2 of the proposed structures.", "known_errors": ["Against 9 binding energies of H, O and small molecules on Ru, Rh and Ir, derived from measurements, the mean absolute error was 0.33 eV (29% of the mean size) in rev-vdW-DF2, 0.49 (43%) in r²SCAN+rVV10, 0.33 (29%) in optB88-vdW and 0.29 (25%) in RPBE. In rev-vdW-DF2, all of them were too strong. RPBE's error is mostly that of NH₃ and two alkanes, which it binds too weakly or not at all. In rev-vdW-DF2, 7 differences between them of over 0.2 eV (0.61 on average) were 25% off, and 100% had the right sign. So rev-vdW-DF2 missed our pass mark (0.2 eV and 25%, with differences under 50% off and 85% right in sign). Trends between faces are barely tested. No measured case had a halogen, a precursor or a large ligand, or was on Mo or a compound.", "A random 75 early fragments were searched again, about three times as hard and from another seed. In rev-vdW-DF2 that found a state over 0.1 eV lower (3% of a mean formation energy) in 6 of them, by at most 0.8 eV. The larger ones among them had had about 50 to 65 starts on PET-MAD, where later ones have 112."], "first_starts_that_became_something_else_on_PET-MAD": {"cyclo[C(CH3)2C(CH3)2CH]*": 1}, "formation_energy_eV": {"reaction": "7 CH4(g) → CH3C(CH3)CHC(CH3)CH3* + 7.5 H2(g)", "rev-vdW-DF2": 3.79, "r²SCAN+rVV10": 4.1, "optB88-vdW": 3.84, "RPBE": 6.76, "range": "2.97 eV, 64% of their mean size (0.31 eV without RPBE)", "signs": "agree"}, "in_rev-vdW-DF2": {"bonded": "C to 1 Ru (×2); C to 2 Ru", "bonds_to_the_slab_Å": {"C5–Ru(s)": [2.17], "C10–Ru(s)": [2.44, 2.47], "C12–Ru(s)": [2.17]}, "own_bonds_Å": {"C1–C5": 1.52, "C5–C6": 1.52, "C5–C10": 1.47, "C10–C12": 1.47, "C12–C13": 1.52, "C12–C17": 1.52}, "bader_charge_e": -0.33, "bader_charges_e": {"C1": 0.02, "C5": -0.08, "C6": 0.01, "C10": -0.18, "C12": -0.08, "C13": 0.0, "C17": 0.02}, "work_function_eV": {"clean": 5.3, "with_it": 4.22}, "d_band_centre_of_the_bonded_atoms_when_clean_eV": -1.46, "largest_move_of_a_slab_atom_Å": 0.08, "wavenumbers_cm-1": "49 71 97 169 180 199 208 226 232 250 300 309 315 344 392 420 434 517 582 726 811 905 907 923 961 968 1001 1024 1042 1056 1080 1170 1228 1231 1312 1327 1329 1352 1354 1377 1380 1402 1416 1421 1435 1439 1448 2539 2689 2726 2875 2876 2880 2889 2956 2965 2969 2973 2985 3012", "structure_Å": "C1 0.00 0.00 2.98; H2 -0.58 0.84 2.56; H3 -0.28 -0.12 4.04; H4 1.06 0.29 2.93; C5 -0.19 -1.31 2.22; C6 0.80 -2.35 2.74; H7 0.74 -3.32 2.19; H8 0.58 -2.61 3.80; H9 1.83 -1.98 2.70; C10 -1.53 -1.85 1.95; H11 -1.51 -2.98 1.99; C12 -2.88 -1.35 2.23; C13 -3.84 -2.43 2.71; H14 -3.75 -3.40 2.14; H15 -4.88 -2.09 2.66; H16 -3.62 -2.72 3.76; C17 -3.12 -0.07 3.01; H18 -4.19 0.18 2.97; H19 -2.85 -0.20 4.08; H20 -2.58 0.80 2.62; Ru(s) -0.13 -1.10 0.06; Ru(s) -2.88 -1.11 0.07"}, "doubts": ["Some of these results are doubtful; see the notes after them."], "notes_on_the_results": {"doubts": ["In DFT 1 of its 2 starts didn't stay whole, and the lowest of those became Hdmpd* + H*, so this minimum may be a high and short-lived one, whose energy is no guide to how strongly the face binds it."]}, "run_times": ["a search for a fragment's poses with the learned potential PET-MAD (84 atoms): 255 s on 16 vCPUs (AMD EPYC).", "relaxations with a learned potential, and not DFT (84 atoms): 16 s on one shared H100.", "rev-vdW-DF2 relaxation of a slab, 3 runs (64 to 84 atoms): 29 to 155 s each on 16 vCPUs (AMD EPYC).", "rev-vdW-DF2 single point on a slab, with a search for lower electronic states, 3 runs (64 to 84 atoms): 16 to 310 s each on 16 vCPUs (AMD EPYC).", "r²SCAN+rVV10 single point on a slab, with a search for lower electronic states, 2 runs (64 to 84 atoms): 115 to 130 s each on 16 vCPUs (AMD EPYC).", "optB88-vdW single point on a slab, with a search for lower electronic states, 2 runs (64 to 84 atoms): 32 to 62 s each on 16 vCPUs (AMD EPYC).", "RPBE single point on a slab, with a search for lower electronic states, 2 runs (64 to 84 atoms): 24 to 30 s each on 16 vCPUs (AMD EPYC).", "rev-vdW-DF2 force constants of an adsorbate by finite differences in the DFT code, 4 runs (84 atoms): 308 to 427 s each on 16 vCPUs (AMD EPYC)."]}